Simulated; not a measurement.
{"formula": "LaCu11Al", "space_group": "C2/m", "property": "relaxed structure and formation energy", "method": {"name": "r²SCAN", "program": "dft", "known_error": "On alloys and other crystals with few anions or none in our tests, it missed measured formation enthalpies by 0.05 eV per atom and volumes by 1.5% on average. Its competing phases and elements may have used any of our builds. Put on one zero, their energies agreed within 0.13 meV per atom in nine of ten, but about one magnetic run in fifty ended in another state."}, "notes": ["A learned potential took the relaxation's first steps, and DFT finished it. No distortion of lower symmetry was looked for, except any that an order of spins or orbitals brings, so the crystal may be unstable against one.", "The hull is built from a list of measured and predicted phases of these elements, in the same method. Most of those were relaxed by a learned potential and then loosely by DFT, which in a few left the potential's cell as it was.", "In our tests the cohesive energies of 22 transition metals missed by 0.4 eV per atom on average, and a compound carries its elements' errors in proportion.", "The states at the Fermi level are averaged over about 0.1 eV.", "A label such as Cu1 counts that element's sites, in the structure's order.", "The formation energy is relative to double hcp La, fcc Cu and fcc Al.", "Our list of phases has no other structure of this formula, so none was compared."], "values": {"formation_energy_eV_per_atom": -0.107, "energy_above_hull_meV_per_atom": 40, "cohesive_energy_eV_per_atom": 3.98, "band_gap_eV": 0.0, "states_at_fermi_level_per_eV_per_atom": 0.33, "unenhanced_sommerfeld_coefficient_mJ_per_K2_per_mol_of_atoms": 0.79, "density_g_per_cm3": 8.11, "volume_Å3_per_atom": 13.62, "magnetic_order": "none", "dimensions_of_bonding": 3, "is_polar": false, "nearest_neighbours_Å": {"Cu–Al": 2.41, "Cu–Cu": 2.41, "La–Cu": 3.06}, "neighbours": {"La": "18 Cu at 3.06 to 3.32 Å and 2 Al at 3.33 Å", "Cu1": "2 Al at 2.41 Å, 8 Cu (4 at 2.48 and 4 at 2.59 Å) and 2 La at 3.32 Å [icosahedron]", "Cu2": "10 Cu at 2.41 to 2.65 Å and 2 La at 3.20 Å [icosahedron]", "Cu3": "9 Cu at 2.45 to 2.88 Å, 1 Al at 2.47 Å and 2 La at 3.13 and 3.14 Å [distorted icosahedron]", "Cu4": "12 Cu at 2.45 to 3.07 Å, 1 Al at 2.62 Å and 1 La at 3.06 Å", "Al": "10 Cu (2 at 2.41, 4 at 2.47 and 4 at 2.62 Å) and 2 La at 3.33 Å [icosahedron]"}, "lowest_mixture_of_other_formulas": [{"formula": "LaCu13", "space_group": "Fm-3c", "share_of_atoms": 0.673, "formation_energy_eV_per_atom": -0.077, "structure_is_from": "the Materials Project"}, {"formula": "LaCu9Al4", "space_group": "I4/mcm", "share_of_atoms": 0.269, "formation_energy_eV_per_atom": -0.324, "structure_is_by_analogy": true}, {"formula": "LaCu5", "space_group": "P6/mmm", "share_of_atoms": 0.058, "formation_energy_eV_per_atom": -0.137, "structure_is_from": "the Materials Project"}], "energy_above_that_mixture_meV_per_atom": 40}, "structure": {"cell": {"a": 4.828, "b": 11.835, "c": 6.636, "beta": 110.93}, "sites": [["La", "2a", 0, 0, 0], ["Cu", "2c", 0, 0, 0.5], ["Cu", "4e", 0.25, 0.25, 0], ["Cu", "8j", 0.1146, 0.383, 0.2324], ["Cu", "8j", 0.1715, 0.1799, 0.3549], ["Al", "2d", 0, 0.5, 0.5]], "relaxed_in": "r²SCAN", "before_relaxation": {"source": "a calculated one from the Alexandria database", "space_group": "C2/m", "cell": {"a": 4.89, "b": 11.96, "c": 6.684, "beta": 110.84}, "sites": [["La", "2a", 0, 0, 0], ["Cu", "2c", 0, 0, 0.5], ["Cu", "4e", 0.25, 0.25, 0], ["Cu", "8j", 0.1121, 0.3848, 0.2294], ["Cu", "8j", 0.1705, 0.1794, 0.3542], ["Al", "2d", 0, 0.5, 0.5]]}}, "notes_on_the_results": {"notes": ["The relaxed crystal is itself among the listed phases, one from Alexandria.", "No lower state came from starting with parallel spins."]}, "run_times": {"relaxation_and_ground_state": ["The learned potential PET-MAD, first guess at the structure, which DFT may not use (13 atoms): 11 s on 4 vCPUs (Intel Xeon).", "r²SCAN single point, 4 runs (13 atoms): from 11 s (48 k-points, spin-polarised) to 20 s (192 k-points, spin-polarised, light settings) on 4 vCPUs, summing to 65 s.", "r²SCAN single point (13 atoms, 600 k-points): 16 s on 16 vCPUs (AMD EPYC).", "r²SCAN relaxation (13 atoms, 240 k-points, 5 steps): 4 s on one H100 GPU.", "r²SCAN relaxation (13 atoms, 600 k-points, 4 steps): 95 s on 4 vCPUs (Intel Xeon 6975P-C).", "r²SCAN single point with band energies (13 atoms, 324 k-points, bands at 368 k-points): 4 s on one H100 GPU.", "Together these used 16 vCPU-minutes and 7 s of an H100."]}}